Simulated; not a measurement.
{"title": "Hydrogen transfer between ligands, on α-cristobalite SiO₂(101) with 4.9 single silanols per nm²: first GaEt₃ binds at O–H and loses Et as C₂H₆; and in this step one grafted Et takes a hydrogen from another and leaves as C₂H₆", "sort": "hydrogen transfer between ligands", "process": "Steps of this sort occur in a precursor's thermal decomposition, as in chemical vapour deposition. These molecules and this surface are one of many combinations that were calculated for comparison, and need not be a working process.", "equation": "O–GaEt₂* → O–Ga(CH₂CH₂)* + C₂H₆", "notation": "A star marks what is bound to the surface. The atoms before a grafted atom count the surface's hydrogens that its ligands have taken, and it may be bonded to more. Et is ethyl.", "surface": "α-cristobalite SiO₂(101) with 4.9 single silanols per nm², carrying the product of O–H* + GaEt₃ → O–GaEt₂* + C₂H₆. Its Ga atom is bonded to one O and one OH of the face's own", "molecules": ["GaEt₃, triethylgallium (TEGa)", "C₂H₆, ethane"], "series": [{"series": "on α-cristobalite SiO₂(101) with 4.9 single silanols per nm²: first MEt₃ binds at O–H and loses Et as C₂H₆; and in this step one grafted Et takes a hydrogen from another and leaves as C₂H₆", "what_changes": "the central atom M", "here": "Ga"}, {"series": "on α-cristobalite SiO₂(101) with 4.9 single silanols per nm²: first GaL₃ binds at O–H and loses L as HL; and in this step one grafted L takes a hydrogen from another and leaves as HL", "what_changes": "the ligand L", "here": "Et"}], "method": {"slab": "The slab was cut from the bulk crystal, with two sheets of tetrahedra. Its lowest layers are held at the bulk's places, and their cut bonds are capped with H. Its top was annealed with the learned potential PET-MAD-S 1.6, and r²SCAN+rVV10 then chose among several forms. The cell has r²SCAN+rVV10's own lattice constants. For this record DFT relaxed all but the 40 held atoms of the slab's 126 (GaSi₃₂C₄H₂₅O₆₄), in a periodic cell of 12.86 by 12.86 Å at 99° (1.63 nm²) that is 25 Å high.", "dft": "Plane-wave PAW DFT in our DFT code, with a cutoff of 540 eV (around which the plane waves fade out), the Γ point alone, Gaussian smearing of 0.01 eV and a dipole correction. Each gas is one molecule in a box, at the same cutoff. Structures were converged on r²SCAN+rVV10's own forces, to 0.03 eV/Å unless a doubt says otherwise, by our optimiser, in which a learned potential only chooses the next point. Each energy is then a single point with a search for lower electronic states, magnetic ones included. The values in HSE06-D3(BJ), rev-vdW-DF2, RPBE and ωB97M-V are such single points on r²SCAN+rVV10's structures, and not those methods' own minima or saddles. RPBE has no dispersion term, so can put a state that dispersion binds, as it does a large adsorbed molecule, far too high.", "search": "Paths were searched with the potential PET-MAD (PET-MAD-S 1.6, learned from r²SCAN without spin), with D3(BJ) added. From 2 choices of reacting atoms it relaxed 375 poses with the bonds half made, tried to climb from 49 of them to saddles, and drove the bonds from 30 other starts, and found 63 paths, repeats included. A second learned potential made 89 further searches for saddles. The product that is given began as the second potential's proposal. 6 of the lowest paths were then tried in DFT. A path, or another reaction altogether, may exist.", "zero_point_terms": "They are harmonic, from the vibrations of 18 atoms at and around the reacting bonds, with all the others held. Each is for r²SCAN+rVV10's own states, and needn't suit a method whose value is between others.", "warnings": "The optimiser's points go through the program's interface for dynamics, which can warn of a trajectory's energy whenever the search jumps to an unrelated structure. A real change of electronic state at a given structure shows against its single point, and is then listed as a doubt."}, "known_errors": ["This sort of step hasn't been checked against measurements. Where 17 of our saddles' energies from the gas were set against experiments, mostly for small molecules on silicon and metals, r²SCAN+rVV10 was off by 0.38 eV on average (70% of their mean size), and too low in 16. On the same structures the error was 0.30 eV (55%) in rev-vdW-DF2, 0.28 eV (51%) in RPBE.", "In 97 random steps of this kind, searched with one potential, a second search with twice the tries found a path more than 0.1 eV lower, or one with no barrier, in 16, where barriers averaged 0.9 eV. Three slower ones hadn't ended, and neither search can find a mechanism that wasn't among its routes.", "On our structures, mostly of non-metals, VASP's single points repeated 133 of r²SCAN+rVV10's barriers to 0.008 eV on average (1% of their mean size), and 159 reaction energies to 0.012 eV (1%). A finer k-mesh moved such values by under 0.01 eV on average (under 1%), and by 0.17 eV at most.", "Energies are electronic ones, extrapolated to no smearing, with no zero-point, thermal or entropy terms and no spin–orbit coupling. They hold for this slab and coverage, and the slab's size wasn't varied for this case."], "reacting_bonds": {"where_the_product's_search_began": "from a CH₃ bonded to one C", "bonds_to_form": ["H117–C121", "Ga112–C113"], "bonds_to_break": ["C113–H117", "Ga112–C121"]}, "outcome": "No path for this step was found, so the barrier is unknown. One search ended thus: “The path has a hump, beyond which no minimum was found.” The product is the lowest that a separate search with the potential found, relaxed by DFT.", "values": [{"quantity": "barrier", "definition": "No path was found.", "eV": null}, {"quantity": "reaction energy", "definition": "The energy of the products apart less that of the surface before the step. It's negative where the step releases energy.", "eV": {"r²SCAN+rVV10": 2.39, "HSE06-D3(BJ)": 2.39, "rev-vdW-DF2": 2.32, "RPBE": 1.7, "ωB97M-V": 2.46}, "agreement": "The slab's 4 methods with dispersion agree on the sign, and span 0.14 eV, or 6% of r²SCAN+rVV10's value. RPBE, without dispersion, has the same sign as r²SCAN+rVV10.", "zero_point_term_to_add_eV": {"r²SCAN+rVV10": -0.1}}], "states": {"about": "All of these are r²SCAN+rVV10's, unless a key names another method. An atom's number is its place in the cell, and a bonded neighbour is any atom within about 1.3 times the sum of the covalent radii, which at a saddle can be a mere contact. Energies count from the surface before the step, with any arriving gas far away. Stiff vibrations are the harmonic ones above 1300 cm⁻¹, of the atoms around the reacting bonds alone. A slab's gap and edges are those of the whole thin slab at its k-points, surface states and underside included, so they aren't the material's own. Where a molecule has no bound empty level, its LUMO is a state of its box. The dipole is the whole cell's, and is positive where its positive end is on top.", "in_order": [{"state": "the surface before the step", "is": "a minimum", "energy_eV": 0.0, "lengths_Å": {"H117–C121": 4.15, "Ga112–C113": 2.89, "C113–H117": 1.09, "Ga112–C121": 1.96}, "bonded_neighbours_Å": {"Ga112": "O98 1.89, O104 2.25, C114 1.96, C121 1.96", "C113": "H115 1.09, H117 1.09, H116 1.09, C114 1.53", "H117": "C113 1.09", "C121": "H125 1.09, H126 1.09, C120 1.53, Ga112 1.96"}, "bader_charges_e": {"Ga112": 1.49, "C113": 0.05, "H117": -0.03, "C121": -0.36}, "gap_eV": {"r²SCAN+rVV10": 4.68, "HSE06-D3(BJ)": 5.46}, "band_edges_from_the_vacuum_eV": {"r²SCAN+rVV10": {"highest_filled": -6.14, "lowest_empty": -1.46}, "HSE06-D3(BJ)": {"highest_filled": -6.71, "lowest_empty": -1.25}}, "dipole_e_Å": 0.04}, {"state": "the surface after the step", "is": "a minimum", "lengths_Å": {"Ga112–C113": 1.97}, "stiff_vibrations_per_cm": [1412, 1419, 3064, 3096, 3135, 3176, 3697], "bonded_neighbours_Å": {"Ga112": "O98 1.79, O104 2.10, C114 1.90, C113 1.97", "C113": "H116 1.09, H115 1.09, C114 1.60, Ga112 1.97"}, "bader_charges_e": {"Ga112": 1.52, "C113": -0.46}, "gap_eV": {"r²SCAN+rVV10": 3.19, "HSE06-D3(BJ)": 3.93}, "band_edges_from_the_vacuum_eV": {"r²SCAN+rVV10": {"highest_filled": -4.99, "lowest_empty": -1.8}, "HSE06-D3(BJ)": {"highest_filled": -5.51, "lowest_empty": -1.58}}, "dipole_e_Å": -0.1}, {"state": "the leaving gas", "is": "a molecule of C₂H₆", "lengths_Å": {"H117–C121": 1.09}, "bonded_neighbours_Å": {"H117": "C121 1.09", "C121": "H125 1.09, H126 1.09, H117 1.09, C120 1.52"}, "bader_charges_e": {"H117": -0.02, "C121": 0.06}, "homo_lumo_gap_eV": {"r²SCAN+rVV10": 8.37, "HSE06-D3(BJ)": 8.77}}]}, "structures": {"about": "Positions in Å of the reacting groups and the atoms that hold them, with the vacuum along +z. The slab is periodic in its plane, so two bonded atoms may be printed a cell apart. The minima and saddles are r²SCAN+rVV10's.", "the surface before the step": "O98 1.45 11.56 13.76; O104 4.62 11.38 14.08; Ga112 2.66 11.32 15.19; C113 1.19 8.94 15.91; C114 2.63 9.43 15.71; H115 0.59 9.06 15.00; H116 1.16 7.89 16.18; H117 0.67 9.50 16.70; C120 3.88 14.00 15.70; C121 2.86 12.99 16.22; H122 3.92 14.88 16.34; H123 4.89 13.58 15.67; H124 3.64 14.35 14.69; H125 1.87 13.46 16.29; H126 3.13 12.68 17.23", "the surface after the step": "O98 1.46 11.26 13.87; O104 4.56 11.56 14.11; Ga112 2.70 11.82 15.03; C113 2.87 13.42 16.15; C114 3.07 12.01 16.89; H115 2.06 14.01 16.59; H116 3.77 14.02 16.10"}, "run_times": ["search for the lowest product with the learned potential PET-MAD and D3(BJ), 2 runs (126 to 134 atoms): 322 to 776 s each on 16 vCPUs (AMD EPYC).", "first guesses at the step's saddles with the learned potential PET-MAD and D3(BJ), 3 runs (126 to 134 atoms): 643 to 776 s each on 16 vCPUs (AMD EPYC).", "relaxations with a learned potential, and not DFT, 2 runs (118 to 126 atoms): 25 to 46 s each on one shared H100.", "checks of the proposed structures with the learned potential PET-MAD and D3(BJ), 2 runs (126 to 134 atoms): 34 to 46 s each on 8 vCPUs (AMD EPYC, Intel Xeon).", "r²SCAN+rVV10 relaxation in our DFT code, with the learned potential PET-MAD choosing the steps, 7 runs (112 to 126 atoms): 32 to 63 s each on 16 vCPUs (AMD EPYC).", "r²SCAN+rVV10 single point in our DFT code, with a search for lower electronic states, 7 runs (112 to 126 atoms): 43 to 107 s each on 16 vCPUs (AMD EPYC, Intel Xeon).", "r²SCAN+rVV10 relaxation of a molecule in our DFT code, with the learned potential PET-MAD choosing the steps, 3 runs (8 to 22 atoms): 28 to 37 s each on 8 vCPUs (AMD EPYC).", "r²SCAN+rVV10 single point of a molecule in our DFT code, with a search for lower electronic states, 3 runs (8 to 22 atoms): 21 to 35 s each on 8 vCPUs (AMD EPYC).", "search for the step's paths with the learned potential PET-MAD and D3(BJ), 2 runs (126 atoms): 3,556 to 8,053 s each on 16 vCPUs (AMD EPYC, Intel Xeon).", "searches for saddles and their ends with a learned potential, and not DFT, 4 runs (126 atoms): 42 to 258 s each on one shared H100.", "r²SCAN+rVV10 search for saddles and their ends in our DFT code, with the learned potential PET-MAD choosing the steps, 2 runs (126 atoms): 7,446 to 10,171 s each on 16 vCPUs (AMD EPYC, Intel Xeon).", "rev-vdW-DF2 single point of a molecule in our DFT code, with a search for lower electronic states (8 atoms): 78 s on 8 vCPUs (Intel Xeon).", "RPBE single point of a molecule in our DFT code, with a search for lower electronic states (8 atoms): 51 s on 8 vCPUs (Intel Xeon).", "HSE06-D3(BJ) single point of a molecule in our DFT code, with a search for lower electronic states (8 atoms): 104 s on 8 vCPUs (Intel Xeon).", "ωB97M-V single point of a molecule in our DFT code, with a search for lower electronic states (8 atoms): 206 s on 8 vCPUs (Intel Xeon).", "rev-vdW-DF2 single point in our DFT code, with a search for lower electronic states, 2 runs (118 to 126 atoms): 67 to 522 s each on 16 vCPUs (AMD EPYC, Intel Xeon).", "RPBE single point in our DFT code, with a search for lower electronic states, 2 runs (118 to 126 atoms): 28 to 56 s each on 16 vCPUs (AMD EPYC).", "HSE06-D3(BJ) single point in our DFT code, with a search for lower electronic states (126 atoms): 19 s on one H200.", "ωB97M-V single point in our DFT code, with a search for lower electronic states (126 atoms): 29 s on one H200.", "HSE06-D3(BJ) single point in our DFT code, with a search for lower electronic states (118 atoms): 411 s on 16 vCPUs (AMD EPYC).", "ωB97M-V single point in our DFT code, with a search for lower electronic states (118 atoms): 599 s on 16 vCPUs (AMD EPYC).", "r²SCAN+rVV10 force constants by finite differences in our DFT code, 2 runs (118 to 126 atoms): 479 to 928 s each on 16 vCPUs (AMD EPYC).", "r²SCAN+rVV10 force constants by finite differences in our DFT code (8 atoms): 506 s on 8 vCPUs (Intel Xeon)."]}